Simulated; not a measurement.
{"formula": "La2NiAu", "space_group": "Pmn2_1", "property": "plasma frequency and Fermi velocity", "method": {"name": "r²SCAN", "program": "The DFT code and BoltzTraP2 26.3.1", "known_error": "In our tests on 28 metals, its plasma frequencies missed the measured ones by 13% in the median and were mostly too high, most of all in the magnets Fe and FeSn, at 1.7 and 2.6 times the measured."}, "notes": ["BoltzTraP2 interpolated the bands from 440 irreducible k-points. The sums over the Fermi surface are at 300 K, without spin–orbit coupling. The plasma frequency is Drude's, unscreened. All electrons are taken to have one mean free path λ, which isn't calculated. Correlations that make electrons heavier are left out."], "caution": "The crystal's structure or ground state is in some doubt; see the notes after the results.", "values": {"plasma_frequency_eV": 3.23, "rms_fermi_velocity_1e5_m_per_s": 3.41, "resistivity_times_mean_free_path_1e-16_ohm_m2": 17.7, "lowest_plasma_frequency_eV": 2.84, "highest_plasma_frequency_eV": 3.64, "resistivity_times_mean_free_path_along_best_axis_1e-16_ohm_m2": 14.3, "resistivity_times_mean_free_path_along_worst_axis_1e-16_ohm_m2": 23.9}, "structure": {"cell": {"a": 4.519, "b": 7.517, "c": 5.977}, "sites": [["La", "2a", 0, 0.055, 0], ["La", "2a", 0, 0.5777, 0.2134], ["Ni", "2a", 0, 0.2082, 0.5101], ["Au", "2a", 0, 0.7074, 0.7199]], "relaxed_in": "r²SCAN", "starting_structure": "a calculated one from the Open Quantum Materials Database"}, "ground_state": {"method": "r²SCAN", "program": "dft", "energy_above_hull_meV_per_atom": 37, "magnetic_order": "none"}, "notes_on_the_results": {"notes": ["The plasma frequency is 3.64 eV along c, 3.15 along a and 2.84 along b, with a root mean square of 3.23. On their own k-mesh, these sums have 0.87 states per eV and atom at the Fermi level.", "The resistivity times λ is 14.3 × 10⁻¹⁶ Ω m² along c, 17.3 along a and 23.9 along b, with a harmonic mean of 17.7.", "The remaining notes are on the crystal's structure and ground state.", "The crystal lies 37 meV per atom above another structure of this formula, one built by analogy with a form of La₂NiSb, in space group Pnma."]}, "run_times": {"this_property": ["r²SCAN single point with band energies (8 atoms, 224 k-points, bands at 80 k-points): 59 s on 4 vCPUs (Intel Xeon).", "r²SCAN single point with band energies, 4 runs (8 atoms, 224 k-points): from 16 s to 44 s (both of those: bands at 320 k-points) on 16 vCPUs, summing to 1.8 min.", "BoltzTraP2, band interpolation and Boltzmann transport, 3 runs (8 atoms, 6 bands): from 2 s (192 irreducible k-points) to 4 s (440 irreducible k-points) on 4 vCPUs (Intel Xeon), summing to 9 s.", "Together these used 34 vCPU-minutes."]}}